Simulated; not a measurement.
{"formula": "Fe0.75Ga1.25O3", "space_group": "R-3c", "property": "random alloy", "of": {"alloy": "(Fe1-xGax)2O3", "x": 0.625}, "method": {"name": "r²SCAN+U (U = 2.5 eV on Fe) on a special quasirandom cell of 60 atoms, at 0 K and without the entropy of mixing; the gap is HSE06's without spin–orbit coupling, from that cell's highest filled level to its lowest empty one", "program": "The DFT code, and icet 4.0 for the arrangement", "known_error": "In our tests on 44 magnetic insulators of 3d metals, HSE06 missed the measured gap, mostly an edge of absorption, by 0.7 eV on average, and was usually too wide."}, "notes": ["The gap is that of one small arrangement, whose outermost levels may lie on a few atoms, so it can differ in a larger cell.", "r²SCAN+U can choose the wrong magnetic order for an end member, or give one to a crystal that really has none.", "The distances are means over each shared site's 6 nearest atoms.", "The formation energy is relative to Fe's fitted energy, α-Ga and O₂'s fitted energy."], "structure": {"cell": {"a": 5.019, "c": 13.566}, "sites": [[{"Fe": 0.375, "Ga": 0.625}, "12c", 0, 0, 0.1447], ["O", "18e", 0.3041, 0, 0.25]], "relaxed_in": "r²SCAN+U", "starting_structure": "one between the relaxed Fe2O3 and Ga2O3, both begun in the structure of Fe2O3, which is a measured one from the Crystallography Open Database"}, "values": {"band_gap_eV": 3.54, "mixing_energy_meV_per_atom": 18.6, "interaction_parameter_eV_per_shared_site": 0.198, "formation_energy_eV_per_atom": -1.969, "net_spin_moment_μB_per_atom": null, "mean_sizes_of_spin_moments_in_atomic_spheres_μB": {"Fe": 3.93, "O": 0.08}, "density_g_per_cm3": 5.96, "volume_Å3_per_atom": 9.86, "volume_above_vegards_law_percent": 0.4, "mean_nearest_neighbour_distances_Å": {"Fe–O": 2.03, "Ga–O": 2.0}}, "ground_state": {"method": "r²SCAN+U", "program": "dft", "energy_above_hull_meV_per_atom": 30}, "notes_on_the_results": {"notes": ["Among measured and predicted phases the hull is of Ga2O3 (C2/m) and Fe2O3 (R-3c), and lies 11 meV per atom below the end members in this structure, from which the mixing energy is taken.", "The cell's spins were started in the antiferromagnetic order that was found for Fe2O3. No other start was tried, so a lower state may exist, and a real alloy's spins may be disordered. The mixing energy is taken from each end member's own lowest state, which for Ga2O3 has no moments.", "The cell's net moment of 0.25 μB per atom doesn't count as a value, since it depends on how this one arrangement shares the atoms between the two directions of spin.", "The structure is the supercell's average, in Fe2O3's symmetry, and the atoms lie up to 0.05 Å from its sites. A learned potential took the relaxation's first steps, and DFT finished it."]}, "run_times": {"this_property": ["r²SCAN+U single point, 18 runs: from 4 s (10 atoms, 108 k-points, spin-polarised, light settings) to 15 s (10 atoms, 432 k-points, spin-polarised) on 4 vCPUs, summing to 2.4 min.", "r²SCAN+U relaxation (10 atoms, 108 k-points, spin-polarised, 5 steps): 8 s on 4 vCPUs (Intel Xeon 6975P-C).", "r²SCAN+U relaxation (10 atoms, 108 k-points, spin-polarised, 6 steps): 4 s on 16 vCPUs (AMD EPYC 9R45).", "r²SCAN+U single point with band energies, 3 runs (10 atoms, 432 k-points, spin-polarised): from 12 s (bands at 61 k-points) to 25 s (bands at 94 k-points) on 4 vCPUs, summing to 59 s.", "The learned potential PET-MAD, first guess at the structure, which DFT may not use (10 atoms): 11 s on 4 vCPUs (AMD EPYC).", "r²SCAN single point, 2 runs (10 atoms): 6 s (98 k-points, spin-polarised) and 7 s (432 k-points) on 4 vCPUs (AMD EPYC).", "r²SCAN relaxation (10 atoms, 98 k-points, 5 steps): 6 s on 4 vCPUs (AMD EPYC).", "r²SCAN single point with band energies, 2 runs (10 atoms, 432 k-points): 9 s (bands at 24 k-points) and 13 s (bands at 91 k-points) on 4 vCPUs (AMD EPYC).", "The learned potential PET-OMat, relaxations of the shaken end members, with the choice of their supercell (60 atoms): 22 s on 4 vCPUs (AMD EPYC).", "icet and the learned potential PET-OMat, search for a special quasirandom structure, and its relaxation to start DFT from (60 atoms): 23 s on 4 vCPUs (AMD EPYC).", "r²SCAN+U relaxation (60 atoms, 3×3×3 k-mesh, spin-polarised, 5 steps): 1.7 min on 16 vCPUs (AMD EPYC).", "r²SCAN+U single point (60 atoms, 80 k-points, spin-polarised): 2.3 min on 16 vCPUs (AMD EPYC).", "r²SCAN+U single point with band energies, 3 runs (60 atoms, 80 k-points, spin-polarised): from 3.9 min (bands at 30 k-points) to 5.7 min (bands at 109 k-points) on 16 vCPUs (AMD EPYC), summing to 14 min.", "HSE06 single point with band energies (60 atoms, 12 k-points, bands at 5 k-points, spin-polarised): 3.0 min on 32 vCPUs (AMD EPYC).", "Together these used 6.8 vCPU-hours.", "Its runs, timed or not, include those on its pure end members."]}}